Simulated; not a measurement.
{"formula": "Ba3Pd4Sn2", "space_group": "C2/m", "property": "optical response and colour of a metal", "method": {"name": "r²SCAN", "program": "dft", "known_error": "In our tests on 21 metals, its reflectance near 633 nm missed the measured one by 4 percentage points in the median, but by 19 to 28 in copper, TiN and AuAl₂, and in an earlier test by 38 in VN."}, "notes": ["The spectrum is that of independent particles, without local fields or spin–orbit coupling. The free electrons' damping isn't calculated, but taken as 0.1 eV. The transitions between bands are smeared by 0.1 eV, and their lifetimes, which would smooth peaks and dips, are left out.", "A reflectance is a flat surface's at normal incidence, and the colour is that of its mirror reflection in daylight. They and ε are means over polarisations. The film is free-standing and has that mean ε, and the sunlight is AM1.5G. The sphere is far smaller than the wavelength, and a value for a range is a mean over photon energy.", "The lowest plasmon is taken as the first energy at which ε₁ rises through zero with an ε₂ under 2, or under 5 if that zero is sharp. The strongest peak of energy loss can lie far higher. Over 8 eV ε₁ often grazes zero, so the plasmon can be many eV wide, and another zero could have counted. Its energy hasn't been tested against measurement."], "structure": {"cell": {"a": 11.664, "b": 4.693, "c": 9.156, "beta": 101.25}, "sites": [["Ba", "2a", 0, 0, 0], ["Ba", "4i", 0.3751, 0, 0.6139], ["Pd", "4i", 0.0856, 0, 0.6408], ["Pd", "4i", 0.2594, 0, 0.9141], ["Sn", "4i", 0.321, 0, 0.2145]], "relaxed_in": "r²SCAN", "starting_structure": "a calculated one from the Alexandria database"}, "values": {"unscreened_plasma_energy_of_free_electrons_eV": 3.33, "least_unscreened_plasma_energy_over_polarisations_eV": 1.22, "polarisation_of_plasmon_and_onset": "in the direction in which the crystal conducts best", "lowest_plasmon_eV": 9.5, "interband_onset_eV": null, "reflectance_percent": {"450 nm": 41, "550 nm": 50, "633 nm": 48, "650 nm": 48}, "permittivity_at_633_nm": {"ε1": 0.57, "ε2": 12}, "interband_ε2": {"0.5 eV": 49, "0.75 eV": 24, "1 eV": 22, "1.25 eV": 21, "1.5 eV": 13, "2 eV": 12, "3 eV": 6.9, "5 eV": 5.4}, "colour_CIELAB": {"L*": 75, "a*": -4, "b*": 8, "C*": 9}, "sunlight_absorbed_by_an_opaque_piece_percent": 46, "daylight_through_a_10_nm_film_percent": 37, "width_of_hyperbolic_range_eV": 0.45, "absorption_of_a_small_sphere_in_water_um2_per_um3": {"400 to 700 nm": 26, "700 to 1350 nm": 6.7}, "mean_interband_ε2_from_800_to_2500_nm": 24}, "ground_state": {"method": "r²SCAN", "program": "dft", "energy_above_hull_meV_per_atom": 46, "magnetic_order": "none"}, "notes_on_the_results": {"notes": ["The free electrons' plasma energy is 3.33 eV (4.5 along b, 3.4 at 37° from c and 1.2 at 25° from a). The plasmon is given for light polarised in the direction in which the crystal conducts best. That polarisation's ε₁ first rises through zero at 3.22 eV, but with an ε₂ of 5.5 that is too damped to count as a plasmon. The lowest zero that is sharp, or has little loss, is the plasmon at 9.50 eV.", "For light polarised in the direction in which the crystal conducts best, the ε₂ of the transitions between bands is already over 1 at 0.3 eV, the lowest energy that is looked at, so no onset is given. A clear window, in which it stays under 1 just above the plasmon, is looked for only where the plasmon lies under 5 eV.", "At 633 nm, by axis, ε is −3.3 + 11i along b, −3.3 + 12i at 32° from c and 8.3 + 13i at 21° from a. Depending on the polarisation, the reflectance runs from 41 to 51%, a contrast of 10 points.", "The absorption of a small sphere of it in water has no strong, clear peak between 0.5 and 5 eV, but rises to 82 μm² per μm³ by 5 eV. The sphere's plasmon needs ε₁ near −3.5 and a small ε₂.", "From 0.52 eV to 0.97 eV the crystal is hyperbolic: ε₁ is negative for one polarisation and positive for another, and in both larger in size than ε₂. The loss matters least at 0.71 eV, where ε is −65 + 39i along b and 17 + 10i at 25° from a. Its lower end is set by the positive ε₁, and just beyond it ε is 11 + 12i at 24° from a. Its upper end is set by the positive ε₁, and just beyond it ε is 17 + 17i at 34° from a."]}, "run_times": {"this_property": ["r²SCAN single point with independent-particle optics (9 atoms, 240 k-points, 169 bands, k·p interpolation between the k-points): 4.3 min on 4 vCPUs (AMD EPYC)."]}}